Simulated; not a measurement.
{"formula": "CsHgBr2", "space_group": "I-42m", "property": "relaxed structure and formation energy", "method": {"name": "r²SCAN+rVV10", "program": "dft"}, "notes": ["The values with spin–orbit coupling rest on a further run, with no atom moved. All the others leave it out.", "The hull is built from a list of measured and predicted phases of these elements, in the same method. Most of those were relaxed by a learned potential and then loosely by DFT, which in a few left the potential's cell as it was.", "The formation energy is relative to bcc Cs, solid Hg and solid Br₂."], "caution": "Some of these results are doubtful; see the notes after them.", "structure": {"cell": {"a": 7.892, "c": 9.617}, "sites": [["Cs", "4c", 0, 0.5, 0], ["Hg", "4e", 0, 0, 0.1372], ["Br", "8i", 0.2132, 0.2132, 0.2739]], "relaxed_in": "r²SCAN+rVV10", "before_relaxation": {"source": "a calculated one from the Alexandria database", "space_group": "Cm", "cell": {"a": 9.88, "b": 11.227, "c": 7.242, "beta": 123.8}, "sites": [["Cs", "4b", 0, 0.2502, 0], ["Hg", "2a", 0.1095, 0, 0.5207], ["Hg", "2a", 0.3731, 0, 0.4985], ["Br", "2a", 0.2779, 0, 0.0411], ["Br", "2a", 0.6927, 0, 0.8147], ["Br", "4b", 0.4241, 0.3033, 0.4516]]}}, "values": {"formation_energy_eV_per_atom": -1.24, "energy_above_hull_meV_per_atom": 36, "cohesive_energy_eV_per_atom": 2.36, "band_gap_eV": 0.89, "gap_is_direct": true, "least_direct_gap_eV": 0.89, "density_g_per_cm3": 5.47, "volume_Å3_per_atom": 37.43, "magnetic_order": "none", "formation_energy_with_spin_orbit_eV_per_atom": -1.237, "band_gap_with_spin_orbit_eV": 0.9, "least_direct_gap_with_spin_orbit_eV": 0.9, "dimensions_of_bonding": 3, "is_polar": false, "nearest_neighbours_Å": {"Hg–Hg": 2.64, "Hg–Br": 2.72, "Cs–Br": 3.56}, "neighbours": {"Cs": "8 Br (4 at 3.56 and 4 at 3.86 Å)", "Hg": "1 Hg at 2.64 Å and 4 Br (2 at 2.72 and 2 at 3.31 Å) [HgBr₄, all to one side, with angles of 83, 122 and 150°]", "Br": "2 Hg at 2.72 and 3.31 Å and 4 Cs (2 at 3.56 and 2 at 3.86 Å)"}, "lowest_mixture_of_other_formulas": [{"formula": "CsBr", "space_group": "Pm-3m", "share_of_atoms": 0.5, "formation_energy_eV_per_atom": -2.06, "structure_is_from": "the Materials Project"}, {"formula": "HgBr", "space_group": "I4/mmm", "share_of_atoms": 0.5, "formation_energy_eV_per_atom": -0.492, "structure_is_from": "the Materials Project"}], "energy_above_that_mixture_meV_per_atom": 36}, "notes_on_the_results": {"notes": ["DFT reaches this structure both by itself and after a learned potential has taken the relaxation's first steps. No distortion of lower symmetry was looked for, except any that an order of spins or orbitals brings, so the crystal may be unstable against one.", "The crystal's relaxation began in space group Cm with 8 atoms in the primitive cell, and ended within 0.03 Å of the higher symmetry of space group I-42m.", "Through its 4 Br, Hg shares corners with 4 Hg (Hg–Br–Hg 166°). That count leaves out Cs.", "No other structure of this formula was found to lie lower.", "No moments survive from a start with parallel spins.", "The band gap is direct, at the zone-boundary point k = (0, 0, 1). Here k is in the reciprocal axes of the conventional cell.", "At its size, the gap in r²SCAN+rVV10 is typically 20 to 40% too narrow, by our tests, and can be under half the real one."], "on_the_method": {"known_error": "On compounds with a large volume per atom in our tests, it missed measured formation enthalpies by 0.06 eV per atom and volumes by 1.7% on average. Its competing phases and elements may have used any of our builds. Put on one zero, their energies agreed within 0.13 meV per atom in nine of ten, but about one magnetic run in fifty ended in another state."}}, "run_times": {"relaxation_and_ground_state": ["The learned potential PET-MAD, first guess at the structure, which DFT may not use (8 atoms): 12 s on 4 vCPUs (AMD EPYC).", "r²SCAN+rVV10 single point, 3 runs (8 atoms): from 14 s (3×3×3 k-mesh) to 21 s (3×3×3 k-mesh, spin-polarised) on 4 vCPUs (Intel Xeon), summing to 54 s.", "r²SCAN+rVV10 relaxation, 3 runs (8 atoms): from 20 s (3×3×3 k-mesh, 2 steps) to 27 s (3×3×3 k-mesh, 8 steps) on 4 vCPUs (Intel Xeon), summing to 72 s.", "r²SCAN+rVV10 relaxation (8 atoms, 5×5×5 k-mesh, 6 steps): 25 s on 16 vCPUs (Intel Xeon).", "r²SCAN+rVV10 single point with band energies (8 atoms, 3×3×3 k-mesh, bands at 83 k-points): 15 s on 16 vCPUs (Intel Xeon).", "r²SCAN+rVV10 single point with band energies (8 atoms, 3×3×3 k-mesh, bands at 31 k-points): 20 s on 4 vCPUs (Intel Xeon).", "r²SCAN+rVV10+SOC single point with band energies (8 atoms, 3×3×3 k-mesh, bands at 9 k-points): 12 s on 16 vCPUs (Intel Xeon).", "Together these used 24 vCPU-minutes."]}}